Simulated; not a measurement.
{"formula": "SrP6N12H4", "space_group": "Fmm2", "property": "elastic stiffness", "method": {"name": "r²SCAN, from the stresses under strains of about 1% with the atoms relaxed, at 0 K", "program": "dft", "known_error": "In our tests of r²SCAN on semiconductors and insulators without moments, the bulk modulus was typically 6% from the measured one (167 crystals), and the shear modulus 4%, mostly too high (57)."}, "notes": ["The constants are the independent ones, in Voigt's notation, with x along a and y in the plane of a and b.", "The first three moduli are a polycrystal's, as Hill's means of Reuss's and Voigt's bounds, and they give the sound speeds and the Debye temperature. The hydrostatic bulk modulus is a single crystal's, in the limit of zero pressure. The minimum conductivity is Cahill's estimate of what vibrations alone would carry in the same solid fully disordered, at high temperature, and isn't the crystal's.", "An elastically stable crystal can still have unstable vibrations.", "The remaining notes are on the crystal's structure and ground state.", "The gap in r²SCAN is typically 20 to 30% too narrow, by our tests."], "values": {"bulk_modulus_GPa": 101, "shear_modulus_GPa": 65.8, "young_modulus_GPa": 162, "poisson_ratio": 0.23, "elastically_stable": true, "elastic_constants_GPa": {"C11": 203, "C12": 50.7, "C13": 63.2, "C22": 163, "C23": 45.2, "C33": 241, "C44": 48.1, "C55": 91.6, "C66": 51.4}, "density_g_per_cm3": 3.0, "hydrostatic_bulk_modulus_GPa": 99.6, "bulk_modulus_bounds_GPa": [99.6, 103], "shear_modulus_bounds_GPa": [63.5, 68.0], "universal_anisotropy_index": 0.39, "bulk_over_shear_modulus": 1.54, "young_moduli_along_x_y_z_GPa": [176, 146, 216], "linear_compressibilities_along_x_y_z_per_TPa": [3.03, 4.5, 2.51], "longitudinal_sound_speed_km_per_s": 7.94, "transverse_sound_speed_km_per_s": 4.68, "mean_sound_speed_km_per_s": 5.19, "debye_temperature_K": 700, "minimum_lattice_thermal_conductivity_W_per_m_K": 2.0}, "structure": {"cell": {"a": 8.703, "b": 22.943, "c": 4.944}, "sites": [["Sr", "4a", 0, 0, 0.0012], ["P", "8c", 0, 0.2144, 0.4414], ["P", "16e", 0.1633, 0.0978, 0.4899], ["N", "8c", 0, 0.0721, 0.5793], ["N", "8c", 0, 0.2284, 0.1224], ["N", "16e", 0.1481, 0.1714, 0.5166], ["N", "16e", 0.1993, 0.078, 0.1839], ["H", "16e", 0.2474, 0.1914, 0.0045]], "relaxed_in": "r²SCAN", "starting_structure": "a calculated one from the Open Quantum Materials Database"}, "ground_state": {"method": "r²SCAN", "program": "dft", "energy_above_hull_meV_per_atom": 0, "magnetic_order": "none"}, "run_times": {"this_property": ["r²SCAN relaxation in a fixed cell for the elastic constants, 7 runs (23 atoms, 80 k-points): from 14 s (2 steps) to 42 s (7 steps) on 16 vCPUs (Intel Xeon), summing to 3.1 min."]}}